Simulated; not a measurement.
{"formula": "Ga5As3Te3", "space_group": "Pmm2", "property": "relaxed structure and formation energy", "method": {"name": "r²SCAN+rVV10", "program": "dft", "known_error": "On compounds with a large volume per atom in our tests, it missed measured formation enthalpies by 0.06 eV per atom and volumes by 1.7% on average. Its competing phases and elements may have used any of our builds. Put on one zero, their energies agreed within 0.13 meV per atom in nine of ten, but about one magnetic run in fifty ended in another state."}, "notes": ["A learned potential took the relaxation's first steps, and DFT finished it. No distortion of lower symmetry was looked for, except any that an order of spins or orbitals brings, so the crystal may be unstable against one.", "The values with spin–orbit coupling rest on a further run, with no atom moved. All the others leave it out.", "The hull is built from a list of measured and predicted phases of these elements, in the same method. Most of those were relaxed by a learned potential and then loosely by DFT, which in a few left the potential's cell as it was.", "A label such as Ga1 counts that element's sites, in the structure's order.", "The formation energy is relative to α-Ga, grey As and trigonal Te.", "Our list of phases has no other structure of this formula, so none was compared."], "caution": "Some of these results are doubtful; see the notes after them.", "values": {"formation_energy_eV_per_atom": -0.397, "energy_above_hull_meV_per_atom": 17, "cohesive_energy_eV_per_atom": 3.29, "band_gap_eV": 0.0, "states_at_fermi_level_per_eV_per_atom": 0.008, "unenhanced_sommerfeld_coefficient_mJ_per_K2_per_mol_of_atoms": 0.018, "density_g_per_cm3": 5.53, "volume_Å3_per_atom": 26.13, "magnetic_order": "none", "formation_energy_with_spin_orbit_eV_per_atom": -0.394, "band_gap_with_spin_orbit_eV": 0.0, "states_at_fermi_level_with_spin_orbit_per_eV_per_atom": 0.008, "dimensions_of_bonding": 3, "is_polar": true, "nearest_neighbours_Å": {"Ga–As": 2.44, "Ga–Te": 2.57}, "neighbours": {"Ga1": "4 As (2 at 2.46 and 2 at 2.47 Å) [GaAs₄ tetrahedron]", "Ga2": "1 As at 2.46 Å and 3 Te (1 at 2.57 and 2 at 2.64 Å) [GaAsTe₃ tetrahedron, angles 100 to 113°]", "Ga3": "3 As (1 at 2.44 and 2 at 2.47 Å) and 1 Te at 2.63 Å [GaAs₃Te tetrahedron]", "As1 and As2": "4 Ga at 2.44 to 2.47 Å", "Te1": "2 Ga at 2.57 Å (108° apart)", "Te2": "3 Ga (1 at 2.63 and 2 at 2.64 Å)"}, "shortest_distances_of_other_pairs_Å": {"Ga–Ga": 3.86}, "lowest_mixture_of_other_formulas": [{"formula": "GaAs", "space_group": "F-43m", "share_of_atoms": 0.545, "formation_energy_eV_per_atom": -0.441, "structure_is_from": "the Materials Project"}, {"formula": "Ga2Te3", "space_group": "Cc", "share_of_atoms": 0.455, "formation_energy_eV_per_atom": -0.382, "structure_is_from": "the Materials Project"}], "energy_above_that_mixture_meV_per_atom": 17}, "structure": {"cell": {"a": 4.062, "b": 12.227, "c": 5.786}, "sites": [["Ga", "1a", 0, 0, 0], ["Ga", "2g", 0, 0.3302, 0.0237], ["Ga", "2h", 0.5, 0.158, 0.4981], ["As", "1c", 0.5, 0, 0.7565], ["As", "2g", 0, 0.1613, 0.2547], ["Te", "1b", 0, 0.5, 0.2844], ["Te", "2h", 0.5, 0.3423, 0.7322]], "relaxed_in": "r²SCAN+rVV10", "before_relaxation": {"source": "a calculated one, made by putting other elements into a structure from the Materials Project or the Crystallography Open Database and relaxing it with the learned potential PET-OMat", "space_group": "Pmm2", "cell": {"a": 4.131, "b": 12.439, "c": 5.913}, "sites": [["Ga", "1a", 0, 0, 0], ["Ga", "2g", 0, 0.329, 0.0211], ["Ga", "2h", 0.5, 0.1578, 0.4984], ["As", "1c", 0.5, 0, 0.7562], ["As", "2g", 0, 0.1615, 0.2549], ["Te", "1b", 0, 0.5, 0.2782], ["Te", "2h", 0.5, 0.3421, 0.7315]]}}, "notes_on_the_results": {"notes": ["The states at the Fermi level are averaged over about 0.1 eV. The mesh of k-points doesn't resolve so few, so they and the Sommerfeld coefficient are only rough.", "Through its 4 As, Ga1 shares corners with 12 Ga (Ga–As–Ga 109 to 111°). Through its 1 As and 3 Te, Ga2 shares corners with 8 Ga (Ga–As/Te–Ga 100 to 110°). Through its 3 As and 1 Te, Ga3 shares corners with 11 Ga (Ga–As/Te–Ga 105 to 110°).", "No moments survive from a start with parallel spins.", "Any gap is under 0.05 eV, as the valence and conduction bands touch or nearly do. They are at most 0.03 eV apart.", "With spin–orbit coupling any gap is at most 0.05 eV.", "Its bands, in r²SCAN+rVV10, touch or overlap only slightly, and that functional can close a real gap."]}, "run_times": {"relaxation_and_ground_state": ["r²SCAN+rVV10 single point, 3 runs (11 atoms): from 16 s (120 k-points, light settings) to 38 s (120 k-points, spin-polarised, light settings) on 4 vCPUs, summing to 76 s.", "r²SCAN+rVV10 single point (11 atoms, 324 k-points): 11 s on 16 vCPUs (AMD EPYC).", "r²SCAN+rVV10 relaxation (11 atoms, 140 k-points, 6 steps): 13 s on 16 vCPUs (AMD EPYC).", "r²SCAN+rVV10 single point with band energies (11 atoms, 180 k-points, bands at 157 k-points): 4 s on one H100 GPU.", "r²SCAN+rVV10 single point with band energies, 2 runs (11 atoms, 180 k-points): 33 s (bands at 15 k-points) and 3.2 min (bands at 472 k-points) on 4 vCPUs (Intel Xeon 6975P-C).", "r²SCAN+rVV10 single point with density of states (11 atoms, 64 k-points, 512-point k-mesh for the density of states): 16 s on 16 vCPUs (AMD EPYC).", "r²SCAN+rVV10+SOC single point with density of states (11 atoms, 64 k-points, 512-point k-mesh for the density of states): 12 s on one H100 GPU.", "r²SCAN+rVV10+SOC single point with band energies (11 atoms, 64 k-points, bands at 10 k-points): 2.4 min on 4 vCPUs (Intel Xeon Platinum 8488C).", "Together these used 40 vCPU-minutes and 15 s of an H100."]}}